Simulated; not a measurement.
{"formula": "BiSb2Te3", "space_group": "P-3m1", "property": "phonon spectrum", "method": {"name": "harmonic phonons by finite displacements in r²SCAN+rVV10", "program": "The DFT code for the forces and phonopy 4.13 for the interpolation, with our own scripts for the force constants and sums", "known_error": "In our tests on crystals that r²SCAN makes metals without moments, the entropy at 298 K was typically 2% from the measured one and at worst 13% too low (13 crystals), the highest optical frequency at Γ, without any longitudinal shift, typically 4% and at worst 14% (14), and the zone's boundary wasn't tested."}, "notes": ["The force constants are from frozen waves at 4 distinct wavevectors, on a superlattice that is at least 8 Å across. One 10.5 Å across wasn't run, since it might have passed our limits on one calculation's memory, time or number of runs. The softest waves were calculated again with more k-points.", "The electrons are smeared by 0.15 eV, which weakens any anomaly that comes from the Fermi surface.", "The sums over the modes are given whether or not the crystal survives to each temperature, and leave out anharmonicity, thermal expansion and the electrons' part.", "The k-points can move a metal's low modes far: in our tests a denser mesh raised one by half in one metal, and made a large imaginary one real in another.", "An instability that the Fermi surface causes between the calculated wavevectors could be missed, as could a weak one to a uniform strain.", "The Debye temperature is that of a Debye spectrum with the same mean frequency, and can lie far from the usual one, which rests on the sound waves.", "The dispersion's lines are in the reciprocal axes of the conventional cell, and run from Γ up to the wave that doubles the primitive cell. A point with * is interpolated, which is least sure for the lowest branches, and can make a real mode imaginary. On a superlattice under 10 Å across, a low mode with * can be off by half or more, as one was in our test of HfVGe.", "The vibrations are calculated without spin–orbit coupling, which can shift them with such heavy atoms."], "caution": "Some of these results are doubtful; see the notes after them.", "structure": {"cell": {"a": 4.34, "c": 24.476}, "sites": [["Bi", "2c", 0, 0, 0.1322], ["Sb", "2d", "1/3", "2/3", 0.2963], ["Sb", "2d", "1/3", "2/3", 0.5309], ["Te", "2c", 0, 0, 0.3647], ["Te", "2d", "1/3", "2/3", 0.061], ["Te", "2d", "1/3", "2/3", 0.7833]], "relaxed_in": "r²SCAN+rVV10", "starting_structure": "a calculated one from the Open Quantum Materials Database"}, "values": {"has_imaginary_modes": false, "highest_frequency_cm-1": 176, "optical_frequencies_at_gamma_cm-1": [16, 16, 23, 29, 29, 35, 42, 42, 42, 42, 62, 63, 74, 74, 83, 83, 102, 102, 103, 103, 109, 109, 110, 110, 111, 116, 140, 146, 150, 150, 161, 164, 176], "frequencies_at_zone_boundary_cm-1": {"A": [11, 11, 12, 12, 14, 14, 30, 30, 37, 41, 41, 43, 43, 61, 65, 76, 76, 80, 80, 102, 102, 103, 103, 109, 109, 110, 110, 115, 116, 145, 145, 150, 150, 163, 164, 176], "M": [32, 34, 40, 42, 54, 54, 58, 60, 60, 60, 62, 63, 72, 79, 80, 80, 81, 85, 85, 98, 99, 100, 100, 101, 103, 106, 107, 109, 110, 122, 123, 136, 138, 143, 145, 158], "L": [32, 34, 40, 42, 54, 54, 57, 59, 60, 61, 62, 62, 72, 78, 79, 81, 82, 84, 86, 98, 100, 100, 100, 101, 103, 106, 108, 109, 110, 121, 123, 136, 138, 143, 145, 158]}, "dispersion_cm-1": {"(ζ, 0, 0)": {"ζ = 0": [0, 0, 0, 16, 16, 23, 29, 29, 35, 42, 42, 42, 42, 62, 63, 74, 74, 83, 83, 102, 102, 103, 103, 109, 109, 110, 110, 111, 116, 140, 146, 150, 150, 161, 164, 176], "ζ = 1/4*": [31, 31, 37, 39, 40, 44, 47, 48, 49, 49, 58, 59, 65, 73, 74, 85, 87, 88, 90, 94, 99, 100, 101, 102, 103, 104, 106, 116, 118, 131, 132, 141, 144, 144, 148, 163], "ζ = 1/2": [32, 34, 40, 42, 54, 54, 58, 60, 60, 60, 62, 63, 72, 79, 80, 80, 81, 85, 85, 98, 99, 100, 100, 101, 103, 106, 107, 109, 110, 122, 123, 136, 138, 143, 145, 158]}, "(ζ, ζ, 0)": {"ζ = 0": [0, 0, 0, 16, 16, 23, 29, 29, 35, 42, 42, 42, 42, 62, 63, 74, 74, 83, 83, 102, 102, 103, 103, 109, 109, 110, 110, 111, 116, 140, 146, 150, 150, 161, 164, 176], "ζ = 1/3*": [39, 40, 50, 50, 54, 54, 59, 59, 68, 69, 71, 71, 85, 89, 89, 90, 90, 92, 92, 92, 92, 100, 100, 100, 103, 103, 105, 110, 110, 118, 118, 122, 123, 140, 142, 142], "ζ = 1/2": [32, 34, 40, 42, 54, 54, 58, 60, 60, 60, 62, 63, 72, 79, 80, 80, 81, 85, 85, 98, 99, 100, 100, 101, 103, 106, 107, 109, 110, 122, 123, 136, 138, 143, 145, 158]}, "(0, 0, ζ)": {"ζ = 0": [0, 0, 0, 16, 16, 23, 29, 29, 35, 42, 42, 42, 42, 62, 63, 74, 74, 83, 83, 102, 102, 103, 103, 109, 109, 110, 110, 111, 116, 140, 146, 150, 150, 161, 164, 176], "ζ = 1/4*": [6, 6, 8, 14, 14, 20, 29, 29, 36, 41, 41, 43, 43, 61, 64, 75, 75, 82, 82, 102, 102, 103, 103, 109, 109, 110, 110, 113, 116, 142, 146, 150, 150, 162, 164, 176], "ζ = 1/2": [11, 11, 12, 12, 14, 14, 30, 30, 37, 41, 41, 43, 43, 61, 65, 76, 76, 80, 80, 102, 102, 103, 103, 109, 109, 110, 110, 115, 116, 145, 145, 150, 150, 163, 164, 176]}}, "density_of_states": {"bin_width_cm-1": 10, "percent_of_modes": [0, 0, 1, 7, 9, 9, 9, 5, 10, 11, 16, 5, 4, 6, 6, 2, 1, 0]}, "mean_frequency_cm-1": 88, "mean_frequency_by_element_cm-1": {"Bi": 68, "Sb": 94, "Te": 90}, "debye_temperature_of_the_mean_frequency_K": 169, "widest_gap_cm-1": 0, "zero_point_energy_meV_per_atom": 16.4, "vibrational_free_energy_meV_per_atom": {"50 K": 14, "100 K": 6, "200 K": -27, "298 K": -72, "600 K": -255, "1000 K": -558}, "vibrational_entropy_J_per_K_mol_atoms": {"50 K": 10.2, "100 K": 23.2, "200 K": 39.1, "298 K": 48.8, "600 K": 66.1, "1000 K": 78.8}, "isochoric_heat_capacity_J_per_K_mol_atoms": {"50 K": 15.1, "100 K": 21.6, "200 K": 24.0, "298 K": 24.5, "600 K": 24.8, "1000 K": 24.9}, "isochoric_specific_heat_at_298_K_J_per_g_K": 0.176, "mean_on_site_force_constant_N_per_m": {"Bi": 71, "Sb": 77, "Te": 66}, "rms_displacement_along_one_axis_at_298_K_Å": {"Bi": 0.121, "Sb": 0.121, "Te": 0.107}, "rms_displacement_along_one_axis_at_0_K_Å": {"Bi": 0.039, "Sb": 0.044, "Te": 0.041}, "rms_displacement_by_axis_at_298_K_Å": {"Bi": {"c": 0.141, "perpendicular to c": 0.11}, "Sb": {"c": 0.141, "perpendicular to c": 0.11}, "Te": {"c": 0.117, "perpendicular to c": 0.102}}}, "ground_state": {"method": "r²SCAN+rVV10", "program": "dft", "energy_above_hull_meV_per_atom": 7, "magnetic_order": "none"}, "notes_on_the_results": {"notes": ["The zone's boundary is listed only where a wave doubles the cell. The softest mode there has 42% of its kinetic energy on Te, 34% on Sb and 24% on Bi, and moves the atoms mostly perpendicular to c.", "The spectrum has no gap wider than 6 cm⁻¹.", "The displacements are rough, since they rest on long waves that slide layers, chains or molecules past one another.", "It's calculated as a metal, without LO–TO splitting, so if the real crystal has a gap, the top of each band of modes may be too low.", "The remaining notes are on the crystal's structure and ground state.", "The ground state's bands, in r²SCAN+rVV10, touch or overlap only slightly, and that functional can close a real gap.", "Spin–orbit coupling takes the ground state's density of states at the Fermi level from 0.01 to 0.07 per eV per atom."]}, "run_times": {"this_property": ["r²SCAN+rVV10 single point, 50 runs: from 12 s (12 atoms, 288 k-points) to 3.8 min (24 atoms, 324 k-points) on 16 vCPUs, summing to 88 min.", "phonopy, phonon spectrum and thermal properties from given force constants (12 atoms): 1 s on 4 vCPUs (AMD EPYC).", "phonopy, phonon density of states from given force constants (12 atoms): 1 s on 4 vCPUs (AMD EPYC).", "phonopy, phonon dispersion from given force constants (12 atoms): 1 s on 4 vCPUs (AMD EPYC).", "Together these used 24 vCPU-hours."]}}